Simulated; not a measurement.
{"formula": "Mn5SiC", "space_group": "Cmcm", "property": "magnetic ground state among collinear orders", "method": {"name": "r²SCAN", "program": "dft", "known_error": "On metals of V to Ni other than oxides and halides in our tests, it told rightly whether a magnet has a net moment or is an antiferromagnet in 82 of 96, made strong magnets' net moments 14% too large on average, and gave moments to 13 of 22 that have no magnetic order. Its competing phases and elements may have used one too. Put on one zero, their energies agreed within 0.13 meV per atom in nine of ten, but about one magnetic run in fifty ended in another state."}, "notes": ["The moments are spins alone, and a site's is that within a sphere whose radius is about 0.4 of its atom's shortest bond.", "A label such as Mn1 counts that element's sites, in the structure's order.", "The polarisation is averaged over about 0.1 eV.", "Moments that are too large can reverse the polarisation's sign, as they do in iron.", "In our tests r²SCAN made most magnetic metals' net moments too large, a few by over half. A weak moment can be several times too large, and even a large one may not be real.", "r²SCAN's large moments on Mn made several metals' volumes over 5% too large in our tests."], "caution": "Some of these results are doubtful; see the notes after them.", "values": {"magnetic_order": "ferrimagnetic", "kind_of_order_is_decided_in_this_method": true, "net_moment_μB_per_formula_unit": 5.34, "magnetisation_T": 0.8, "site_moments_μB": {"Mn1": -3.68, "Mn2": -3.17, "Mn4": 1.22, "Mn3": 1.54, "Mn5": 2.86, "Si": -0.08, "C": -0.18}, "spin_polarisation_at_fermi_level_percent": 24, "list_of_orders": [{"order": "the ground state's order (spins opposed in none of the Mn3–Mn4 pairs at 2.39 Å, all of the Mn2–Mn3 pairs at 2.52 Å, all of the Mn1–Mn4 pairs at 2.59 Å, all of the Mn2–Mn5 pairs at 2.64 Å and none of the Mn5–Mn5 pairs at 2.68 Å)", "energy_meV_per_magnetic_atom": -142}, {"order": "spins opposed in none of the Mn3–Mn4 pairs at 2.39 Å, all of the Mn2–Mn3 pairs at 2.52 Å, all of the Mn1–Mn4 pairs at 2.59 Å, all of the Mn2–Mn5 pairs at 2.64 Å and all of the Mn5–Mn5 pairs at 2.68 Å", "energy_meV_per_magnetic_atom": -89}, {"order": "spins opposed in none of the Mn3–Mn4 pairs at 2.39 Å, all of the Mn2–Mn3 pairs at 2.52 Å, all of the Mn1–Mn4 pairs at 2.59 Å, half of the Mn2–Mn5 pairs at 2.64 Å and none of the Mn5–Mn5 pairs at 2.68 Å", "energy_meV_per_magnetic_atom": -87}, {"order": "spins opposed in all of the Mn3–Mn4 pairs at 2.39 Å, all of the Mn2–Mn3 pairs at 2.52 Å, none of the Mn1–Mn4 pairs at 2.59 Å, all of the Mn2–Mn5 pairs at 2.64 Å and none of the Mn5–Mn5 pairs at 2.68 Å", "energy_meV_per_magnetic_atom": -66}, {"order": "parallel spins", "energy_meV_per_magnetic_atom": 0}]}, "measured": ["The measured magnetic order is ferrimagnetic, at 4 K, by neutron diffraction, on a powder, for the crystal whose published structure has space group Cmc2_1 (Messegee et al., Chemistry of Materials, 2025).", "The measured net moment is 2.1 μB per formula unit, at 3 K, by magnetisation measurements, on a powder, for the crystal whose published structure has space group Cmc2_1 (Messegee et al., Chemistry of Materials, 2025).", "The measured ordered moment of its Mn atoms is 2.42 μB, the largest of six sites, at 4 K, by neutron diffraction, on a powder, for the crystal whose published structure has space group Cmc2_1 (Messegee et al., Chemistry of Materials, 2025).", "A real order can be non-collinear, or repeat over a longer distance than any of the few arrangements that are calculated.", "A measured moment includes the orbital part, which a calculation without spin–orbit coupling leaves out.", "An ordered moment that is measured by neutrons includes the orbital part, and in an antiferromagnet is lowered by zero-point fluctuations of the spins, while a calculated one is the spin within a sphere.", "Measured on Mn5SiC (Cmc21): net moment 0.3 μB/atom (at 3 K, by magnetisation measurements, on a powder)."], "structure": {"cell": {"a": 10.192, "b": 8.13, "c": 7.548}, "sites": [["Mn", "4c", 0, 0.0425, 0.25], ["Mn", "4c", 0, 0.6364, 0.25], ["Mn", "8e", 0.3767, 0, 0], ["Mn", "8g", 0.1244, 0.3197, 0.25], ["Mn", "16h", 0.1475, 0.1628, 0.5595], ["Si", "8g", 0.2487, 0.0785, 0.25], ["C", "8f", 0, 0.3124, 0.0436]], "relaxed_in": "r²SCAN", "starting_structure": "a measured one from the Crystallography Open Database"}, "ground_state": {"method": "r²SCAN", "program": "dft", "energy_above_hull_meV_per_atom": 15}, "notes_on_the_results": {"notes": ["By their coarse meshes of k-points, the list's energies can be several meV off.", "The crystal's relaxation began in space group Cmc2_1 with 28 atoms in the primitive cell, and ended within 0.03 Å of the higher symmetry of space group Cmcm.", "Spins are parallel out to 2.39 Å, and opposed in all of the Mn2–Mn3 pairs at 2.52 Å and in none of the Mn4–Mn4 pairs at 2.54 Å.", "This is the lowest state found from 100 collinear starts. The list's distances and energies, per Mn, are from rougher runs with fewer k-points, on one structure close to the final one. With the two compared states relaxed and with the full k-points, this state lies 121 meV per Mn below parallel spins. The list leaves out further states, from −85 up."]}}